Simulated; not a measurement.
{"property": "adsorption energy", "adsorbate": "N2O", "adsorbate_name": "nitrous oxide", "adsorbate_formula": "N2O", "surface": "bare bixbyite Y₂O₃(111)", "series": ["Adsorption of oxidants on bare bixbyite Y₂O₃(111), changing the oxidant", "Adsorption of N2O on bare oxides, changing the oxide", "Adsorption of N2O on bixbyite Y₂O₃(111), changing how the surface is ended"], "definition": "The energy of the slab with one adsorbate, less those of the relaxed clean slab and the free adsorbate, so that a negative one means binding. It has no zero-point, thermal or spin–orbit term.", "method": "Plane-wave PAW DFT, with a dipole correction and Gaussian smearing of 0.01 eV, extrapolated to none. r²SCAN+rVV10 relaxed the slabs at a cutoff of 570 eV with the Γ point. rev-vdW-DF2, RPBE-D3, HSE06-D3 and ωB97M-V are self-consistent single points on those structures, at 510 eV (570 for ωB97M-V). D3 is the dftd3 library's, with zero damping for RPBE and Becke–Johnson damping for HSE06. The free adsorbate is in a box, at Γ. The DFT code's cutoffs are the middle of a smooth edge, and its single points have its search for lower electronic states. The slab's runs have no spin, and that with the adsorbate was tested for a magnetic state.", "slab": "The slab was cut from the bulk crystal, with 3 trilayers, of which the lowest is held. Its back is bare and relaxed. Its cell has 72 O and 48 Y, and one adsorbate on one side, which is 0.52 per nm².", "search": "The learned potential PET-MAD with D3 proposed poses from 80 starts and 24 further moves. DFT took a few steps in 10 trials, and went on to relax 4. The search was for the whole molecule, and didn't look for its reactions, whose products may lie much lower. Starts were put in contact, so a barrier may lie between the gas and a structure here.", "known_errors": "Against 25 measured energies of small molecules on bare MgO, TiO₂ and ZnO, r²SCAN+rVV10 passed our check. It missed them by 0.12 eV on average (20% of their mean), always binding too strongly, and changes between like cases by 0.08 eV (23%). The other methods' errors in the energies were 9% in rev-vdW-DF2, 17% in RPBE-D3, 24% in HSE06-D3 and 19% in ωB97M-V. In 76 adsorptions of molecules on silicon and, less often, its oxide and nitride, mostly weak ones, the mean differences from our values corrected to CCSD(T) were 8% (0.05 eV) for r²SCAN+rVV10, 10% for rev-vdW-DF2, 12% for ωB97M-V, 15% for RPBE-D3 and 17% for HSE06-D3. In 70 random cases, two searches that were at least as thorough as this one differed by over 0.05 eV in five (by up to 1.2 eV, or about 50%), and in a sixth only one of them found a minimum with the molecule whole. So a lower structure is missed in a few per cent or more. In 25 cases, 1.3 to 2 times the area moved the energy by 0.02 eV on average (1%), and 0.19 at most. In 27 cases on nine crystalline faces, a slab half as thick again moved it by 0.01 eV on average (1%) and 0.08 at most, but on rutile TiO₂(110) the thickness moved it by up to 0.3 eV (12%).", "adsorption_energy_eV": {"r²SCAN+rVV10": -0.54, "rev-vdW-DF2": -0.44, "RPBE-D3": -0.38, "HSE06-D3": -0.53, "ωB97M-V": -0.64}, "agreement": "The 5 functionals agree on the sign. They span 0.26 eV, or 48% of r²SCAN+rVV10's value.", "log10_of_the_desorption_rate_per_s": {"about": "Only an estimate, which takes the binding energy for the barrier. Its prefactor of 1e16 per second is assumed, and could be off by two or three powers of ten. Each 0.1 eV of error in the energy is about another, and r²SCAN+rVV10 mostly binds too strongly, so the true rate is probably higher, and may lie outside the range. A reaction may come first.", "150 °C": {"r²SCAN+rVV10": 10, "range_over_the_functionals": [8, 11]}, "300 °C": {"r²SCAN+rVV10": 11, "range_over_the_functionals": [10, 13]}}, "in_r²SCAN+rVV10": {"geometry": {"about": "A bond here is a distance within 0.4 Å of the sum of two covalent radii, or 0.3 Å with H.", "binding": "Its O is bonded to 1 Y of the surface.", "bonds_to_the_surface": {"adsorbate O (which had bonds to 1 N) to surface Y (which had bonds to 5 O)": {"ang": [2.82], "bond_index_ICOBI": [0.1]}}, "height_of_its_lowest_O_over_the_outermost_O_ang": 1.07, "its_most_changed_bonds_free_and_adsorbed_ang": {"N–O": [[1.179, 1.197]], "N–N": [[1.126, 1.117]]}, "largest_move_in_the_slab_but_for_H_ang": {"Y": 0.04}, "shortest_distance_to_its_periodic_images_ang": 13.46}, "parts_of_the_energy_eV": {"straining_the_slab": 0.03, "straining_the_adsorbate": 0.02, "joining_the_two_in_those_shapes": -0.59}, "rVV10's_term_within_the_whole_eV": -0.15, "bader_charges_e": {"net_on_the_adsorbate's_atoms": -0.03, "at_its_closest_bonds_before_and_after": {"adsorbate O (which had bonds to 1 N)": [-0.36, -0.48], "surface Y (which had bonds to 5 O)": [2.17, 2.18]}}, "dipole_of_the_free_adsorbate_debye": 0.12, "shift_of_the_vacuum_level_on_adsorption_eV": -0.1, "vibrations": {"about": "Harmonic and unscaled. The slab is fixed but for atoms bonded to the adsorbate (unless 6.5 or more times as heavy as their partner), so some modes are partly the slab's. The zero-point change is with all of it fixed. The adsorbed list has only modes with over 12% of their kinetic energy on the adsorbate. Modes against the surface are rough, and those under 100 cm⁻¹ aren't listed.", "free_per_cm": [2343, 1338, 617, 616], "adsorbed_per_cm": [2361, 1286, 581, 556, 142], "change_of_zero_point_energy_on_adsorption_eV": 0.02}, "other_relaxed_structures": [{"binding": "1 of its N is bonded to 1 Y of the surface.", "closest_bonds": ["adsorbate N (which had bonds to 1 N) to surface Y (which had bonds to 5 O), 2.93 Å"], "energy_from_the_same_zero_eV": -0.53}], "structure": {"about": "In Å, from the slab's nearest atom, with z along the outward normal.", "cell_ang": [[14.966, 0.0, 0.0], [-7.483, 12.961, 0.0], [0.0, 0.0, 25.0]], "adsorbate": ["N 2.16 0.69 3.74", "N 1.38 1.09 3.05", "O 0.54 1.52 2.31"], "nearest_atoms_of_the_slab": ["Y 0.00 0.00 0.00", "O 3.47 2.35 1.25", "O 1.45 1.57 -0.60", "O 1.82 -0.94 0.81", "Y 1.87 3.56 0.35", "O -1.88 1.18 -0.15", "Y 3.43 0.43 0.16", "O -0.21 4.14 -0.41", "Y -2.30 3.47 0.20", "O 5.07 -0.88 0.91"]}}, "orbital_levels_from_the_vacuum_eV": {"about": "A thin slab's edges differ from a thick crystal's, and may be those of either face. An empty level within 1.2 eV of the vacuum is left out.", "r²SCAN+rVV10": {"clean_slab_over_the_whole_zone": {"highest_filled": -5.7, "lowest_empty": -2.19}, "free_adsorbate": {"highest_filled": -8.64, "lowest_empty": -1.22}, "with_the_adsorbate_on_the_mesh": {"highest_filled": -5.6, "lowest_empty": -2.08, "shares_of_those_on_the_adsorbate": [0.0, 0.04]}}, "HSE06": {"clean_slab_over_the_whole_zone": {"highest_filled": -6.37, "lowest_empty": -1.99}, "free_adsorbate": {"highest_filled": -9.42}, "with_the_adsorbate_on_the_mesh": {"highest_filled": -6.25, "lowest_empty": -1.86, "shares_of_those_on_the_adsorbate": [0.0, 0.04]}}}, "runs_below": "They are those on the slab with its adsorbate, and any that ran out of memory. The references' had like inputs, and are left out with their warnings. The first steps were stopped after six on purpose, which the DFT code can call a failure.", "run_times": ["search for poses with the learned potential PET-MAD-S 1.6.0 and D3 (123 atoms): 950 s on 16 vCPUs (Intel Xeon).", "r²SCAN+rVV10 first steps from several poses in the DFT code, 3 runs (123 atoms): 321 to 457 s each on 8 vCPUs (AMD EPYC, Intel Xeon).", "r²SCAN+rVV10 relaxation, 4 runs (123 atoms): 140 to 438 s each on 8 vCPUs (AMD EPYC, Intel Xeon).", "r²SCAN+rVV10 forces at displaced structures, for vibrations, in the DFT code (123 atoms): 2,042 s on 8 vCPUs (Intel Xeon).", "run in the DFT code that needed more memory, 3 runs: 220 to 988 s each on 8 vCPUs (AMD EPYC, Intel Xeon).", "r²SCAN+rVV10 single point, 2 runs (123 atoms): 232 to 878 s each on 16 vCPUs (AMD EPYC, Intel Xeon).", "rev-vdW-DF2 and RPBE single points (123 atoms): 68 s on 8 vCPUs (AMD EPYC).", "HSE06 single point (123 atoms): 758 s on 8 vCPUs (AMD EPYC).", "ωB97M-V single point (123 atoms): 2,750 s on 16 vCPUs (Intel Xeon)."]}